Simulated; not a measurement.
{"formula": "Ti4Mn2Zn3C3", "space_group": "C2/c", "property": "magnetic ground state among collinear orders", "method": {"name": "r²SCAN", "program": "dft", "known_error": "On metals of V to Ni other than oxides and halides in our tests, it told rightly whether a magnet has a net moment or is an antiferromagnet in 82 of 96, made strong magnets' net moments 14% too large on average, and gave moments to 13 of 22 that have no magnetic order. Its competing phases and elements may have used any of our builds. Put on one zero, their energies agreed within 0.13 meV per atom in nine of ten, but about one magnetic run in fifty ended in another state."}, "notes": ["The moments are spins alone, and a site's is that within a sphere whose radius is about 0.4 of its atom's shortest bond.", "A label such as Ti1 counts that element's sites, in the structure's order.", "Moments that are too large can reverse the polarisation's sign, as they do in iron.", "In our tests r²SCAN made most magnetic metals' net moments too large, a few by over half. A weak moment can be several times too large, and even a large one may not be real."], "caution": "Some of these results are doubtful; see the notes after them.", "values": {"magnetic_order": "ferromagnetic", "kind_of_order_is_decided_in_this_method": false, "net_moment_μB_per_formula_unit": 4.89, "magnetisation_T": 0.37, "site_moments_μB": {"Ti1": -0.09, "Ti2": -0.09, "Mn": 2.74, "Zn1": -0.04, "Zn2": -0.04, "C2": -0.04}, "spin_polarisation_at_fermi_level_percent": -13, "list_of_orders": [{"order": "parallel spins", "energy_meV_per_magnetic_atom": 0}, {"order": "spins opposed in none of the Mn–Mn pairs at 2.75 Å, all at 4.10 Å and none at 4.45 Å", "energy_meV_per_magnetic_atom": 12.4}, {"order": "spins opposed in none of the Mn–Mn pairs at 2.75 Å, half at 4.10 Å and none at 4.45 Å", "energy_meV_per_magnetic_atom": 27}, {"order": "spins opposed in all of the Mn–Mn pairs at 2.75 Å, half at 4.10 Å and none at 4.45 Å", "energy_meV_per_magnetic_atom": 30}]}, "structure": {"cell": {"a": 9.015, "b": 5.179, "c": 13.544, "beta": 102.71}, "sites": [["Ti", "8f", 0.1124, 0.0843, 0.0883], ["Ti", "8f", 0.2213, 0.0829, 0.4116], ["Mn", "8f", 0.0553, 0.4174, 0.9185], ["Zn", "4e", 0, 0.8772, 0.25], ["Zn", "8f", 0.1465, 0.4376, 0.2505], ["C", "4c", 0.25, 0.25, 0], ["C", "8f", 0.0842, 0.2472, 0.4999]], "relaxed_in": "r²SCAN", "starting_structure": "a calculated one from the Open Quantum Materials Database"}, "ground_state": {"method": "r²SCAN", "program": "dft", "energy_above_hull_meV_per_atom": 148}, "notes_on_the_results": {"notes": ["By their coarse meshes of k-points, the list's energies can be several meV off.", "The polarisation is averaged over about 0.1 eV, and is negative since it favours the minority spin.", "The magnetic order is undecided, since the lowest states are too close to rank with confidence. One of them has opposed spins and no net moment, and the values are for another.", "This is the lowest state found from 14 collinear starts. The list's distances and energies, per Mn, are from rougher runs with fewer k-points, on the structure relaxed from parallel spins. With the two compared states relaxed and with the full k-points, the best other state lies 3.7 meV per Mn higher. The list leaves out further states, from +37 up."]}}